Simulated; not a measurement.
{"formula": "AgZn3InS5", "space_group": "P1", "property": "point defect", "of": {"defect": "Dy on Ag's site", "site": ["Ag", "1a", 0.498, 0.5224, 0.6046]}, "method": {"name": "HSE06 supercell at one k-point, with the atoms held where r²SCAN left them after a search in PBEsol, and corrected for its size, with the 4f electrons of Dy held in the core, as many as Dy³⁺ has", "program": "VASP 6.6.1, with our DFT code for the band gap and the permittivities, and pydefect 0.10.1 for the correction", "known_error": "This sort of defect wasn't checked systematically, but donors' levels deeper than 0.1 eV were 0.3 eV from measured ones on average, and anion vacancies' 0.5 eV; any level at which the 4f shell of Dy gains or loses an electron is missing, and so is any charge that needs one."}, "notes": ["Charges from +2 to 0 were calculated, in a supercell of 80 atoms whose images lie 12.2 Å apart. There, at one mean-value k-point, away from Γ, VASP relaxed twelve defect structures with PBEsol, and then, with r²SCAN, the best at each charge that the defect held. A relaxation stops, often at its first step in the second functional, once it is predicted to gain under 4 meV more in the first or 8 meV in the second, and that gain is counted. One that runs out of steps may have up to 50 meV left. The size correction (after Kumagai and Oba) uses a static permittivity of 8.7 to 9.1 by axis. Of two sites it is on the one that is lowest at a charge of +2, by 0.21 eV in PBEsol. Its other charges were started only there, and on another site its levels may differ.", "Only the nearest neighbours are listed, so longer bonds may be left out.", "The remaining notes are on the crystal's structure and ground state.", "r²SCAN puts Cu's and Ag's filled d levels too high, so such a compound's gap is typically 0.6 to 1.1 eV too narrow, and can close."], "caution": "Some of these results are doubtful; see the notes after them.", "values": {"host_band_gap_eV": 2.41, "stable_charges": null, "transition_levels": [{"charges": "+2/0", "above_valence_band_eV": null, "below_conduction_band_eV": null}]}, "structure": {"cell": {"a": 6.433, "b": 6.788, "c": 10.397, "alpha": 70.84, "beta": 89.95, "gamma": 89.91}, "sites": [["Ag", "1a", 0, 0, 0], ["Ag", "1a", 0.498, 0.5224, 0.6046], ["Zn", "1a", 0.0013, 0.1942, 0.5921], ["Zn", "1a", 0.4951, 0.9396, 0.7926], ["Zn", "1a", 0.4966, 0.3366, 0.0077], ["Zn", "1a", 0.496, 0.1272, 0.4069], ["Zn", "1a", 0.9893, 0.3921, 0.2111], ["Zn", "1a", 0.9945, 0.8012, 0.4052], ["In", "1a", 0.4966, 0.7371, 0.1987], ["In", "1a", 0.9962, 0.603, 0.803], ["S", "1a", 0.3585, 0.8151, 0.3969], ["S", "1a", 0.3602, 0.1768, 0.5982], ["S", "1a", 0.3605, 0.3867, 0.2072], ["S", "1a", 0.3802, 0.6019, 0.8181], ["S", "1a", 0.3932, 0.0177, 0.9891], ["S", "1a", 0.8579, 0.9498, 0.785], ["S", "1a", 0.8591, 0.3456, 0.0143], ["S", "1a", 0.8622, 0.1266, 0.4004], ["S", "1a", 0.8807, 0.7168, 0.2165], ["S", "1a", 0.8926, 0.5239, 0.596]], "relaxed_in": "r²SCAN", "starting_structure": "a calculated one from the Materials Project"}, "ground_state": {"method": "r²SCAN", "program": "our DFT code", "energy_above_hull_meV_per_atom": 15, "magnetic_order": "none"}, "notes_on_the_results": {"notes": ["VASP then ran HSE06 on four of the defect's structures and on the perfect cell, with the atoms held. Those are the states that were stable in r²SCAN or might become so, and the hybrid hasn't tested any other charge. The valence-band top is the perfect cell's highest level, moved by r²SCAN's step from its k-point to the true top, and the gap of 2.4 eV is HSE06's by our DFT code.", "As the Fermi level rises through the gap, the defect's charge seems to go from +2 to 0. (+2/0) isn't settled: at a charge of +1, the study in r²SCAN, with self-interaction taken out, traps its electron, and the hybrid binds it less than that study does, and by under 0.6 eV if at all, on a structure from that study. Whatever that state's energy, the charges +2 and 0 cross 2.06 eV above the valence-band top and 0.35 eV below the conduction-band bottom. The charge of 0 may not be stable at all, since the state at a charge of +1 may lie lower. No negative state was found to be stable in the gap.", "Counting from the valence-band top, the study from r²SCAN's energies, in the same gap, has (+2/+1) at 1.89 eV; (+1/0) at 2.04 eV. That study's energy at a charge of +1 isn't plain r²SCAN's, whose self-interaction tends to spread a carrier. The trapped electron's energy is taken from its orbital, as calculated in the same structure without that carrier. Not all of that study's levels are settled.", "At a charge of +2, it has 5 S at 2.60 to 3.03 Å, where Ag had 4 S at 2.53 to 2.57 Å, and lies 0.5 Å off the site. At a charge of 0, it has 5 S at 2.63 to 2.89 Å, where Ag had 4 S at 2.53 to 2.57 Å, and lies 0.6 Å off the site, and one S atom has moved 0.9 Å towards the defect's site.", "With self-interaction taken out, the study in r²SCAN traps an electron 0.51 eV from the conduction-band bottom, at a charge of +1. Methods can differ by half an eV or more on such a carrier, even on one structure.", "The 4f electrons of Dy are held in the core, so any band edge, level or trapping that they would bring is left out. No run was made at a negative charge, since the search stops where PBEsol shows no level of the defect's own for more electrons, so such a state isn't ruled out.", "These further numbers aren't settled. A state at a charge of +1 isn't counted, since a carrier is bound less than in r²SCAN with its self-interaction taken out. If it is counted, then by HSE06's own states, at +2, +1 and 0, the metastable (+2/+1) lies 0.13 eV below the conduction-band bottom.", "HSE06 often makes so wide a gap too narrow, by a few tenths of an eV or, in the widest, by over 2 eV, so levels may lie further from one edge or both than is given, and one just inside the true gap may be missed."]}, "run_times": {"this_property": ["Our DFT code, r²SCAN single point (20 atoms, 24 k-points): 15 s on 4 vCPUs (AMD EPYC).", "Our DFT code, HSE06 single point (20 atoms, 24 k-points): 79 s on 32 vCPUs (AMD EPYC).", "Our DFT code, r²SCAN single point with band energies (20 atoms, 54 k-points, bands at 4 k-points): 31 s on 4 vCPUs (AMD EPYC).", "Our DFT code, r²SCAN DFPT Γ-point phonons, permittivity and Born charges with their ground state (20 atoms, 36 k-points, further k-points of its own for the field's response): 11 s on one H100 GPU.", "pydefect, finite-size charge corrections, 20 runs: 2 to 4 s each on 4 vCPUs, summing to 51 s.", "Its runs, timed or not, include those on the perfect crystal, and the semilocal search for the defect's structures."]}}